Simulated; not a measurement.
{"formula": "Ag4TeS", "space_group": "Imma", "property": "band gap", "method": {"name": "HSE06, without phonons or spin–orbit coupling, but for the values that name the coupling", "program": "dft", "known_error": "In our tests HSE06 closed several narrow gaps, of up to 0.3 eV, and an optical one of 0.75 eV. A zero can also be false where the real crystal has a lower symmetry."}, "notes": ["The calculation keeps the crystal's symmetry, so it could miss a gap that needs orbitals or charges to order, or atoms to pair.", "The remaining notes are on the crystal's structure and ground state.", "r²SCAN puts Cu's and Ag's filled d levels too high, so such a compound's gap is typically 0.6 to 1.1 eV too narrow, and can close."], "values": {"band_gap_eV": 0.0, "band_gap_with_spin_orbit_eV": 0.0}, "structure": {"cell": {"a": 6.335, "b": 6.827, "c": 12.325}, "sites": [["Ag", "8f", 0.2357, 0, 0], ["Ag", "8g", 0.25, 0.0371, 0.25], ["Te", "4e", 0, 0.25, 0.6309], ["S", "4e", 0, 0.25, 0.1199]], "relaxed_in": "r²SCAN", "starting_structure": "a calculated one from the Alexandria database"}, "ground_state": {"method": "r²SCAN", "program": "dft", "energy_above_hull_meV_per_atom": 53, "band_gap_eV": 0.0, "band_gap_with_spin_orbit_eV": 0.0, "magnetic_order": "none"}, "notes_on_the_results": {"notes": ["The bands touch, cross or nearly do, so any gap is under 0.05 eV.", "The band edges aren't followed once the gap has closed, so how far the bands overlap or have crossed is unknown.", "When HSE06 is made self-consistent with spin–orbit coupling, any gap is still under 0.05 eV."]}, "run_times": {"this_property": ["HSE06 single point with band energies (12 atoms, 75 k-points, bands at 4 k-points): 36 s on 16 vCPUs (AMD EPYC).", "HSE06 single point (12 atoms, 75 k-points): 25 s on 16 vCPUs (AMD EPYC).", "HSE06+SOC single point with band energies, 4 runs (12 atoms, 75 k-points): from 3.9 min (bands at 3 k-points) to 5.4 min (bands at 10 k-points) on 32 vCPUs (AMD EPYC), summing to 19 min.", "Together these used 11 vCPU-hours."]}}